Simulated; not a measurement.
{"material": "amorphous SiO₂/largely crystalline HfO₂ with an oxide layer of 50% Dy and 50% Ra, at 3.6×10¹⁴ cations/cm²", "family": "thinner and thicker dipole layers between amorphous silica and largely crystalline hafnia", "design": {"dopant": "Ra", "codopant": "Dy", "share": 50, "cations": 4}, "added_cations_1e14_per_cm2": {"Dy": 1.81, "Ra": 1.81}, "method": "Learned potentials made this structure. NEP89 quenched the two films, and PET-MAD relaxed them, and then, with every mass set to 25 u, melted the middle of the stack at 5000 K, held it at 3200 K for 4.5 ps, cooled it to 1400 K in 9 ps and then to 100 K, and relaxed it. r²SCAN in our DFT code at 500 eV (PAW, Γ point, dipole correction) then relaxed it for up to 12 steps, towards 0.12 eV/Å. Atoms tagged 0 stayed where the potentials put them, and those tagged 2 moved as one body. The undoped stacks' and crystalline oxides' values were calculated beforehand in our DFT code, with the same PAW files. A threshold shift is the vacuum step of a blank, which is the same stack with a layer of HfO₂, less this stack's. The learned potential is poor for open 4f shells, so it melted Y in place of Dy, and only the DFT relaxation tells the two apart. There Dy is trivalent, with its 4f electrons held in the core, so their levels are left out of the gap. The blank's layer has as many cations as this one. What HSE06 adds to the blank is taken from a blank with eight. No cell was tested for whether bonds still join the silica to the hafnia.", "check_against_measurements": "At this dose the method failed its check. With La, Al and Y, mean shifts from the blank were 0.165 V off, where predicting no shift gives 0.166, though the three came out in the measured order. From the stack with no layer, which wasn't the check's zero, they were 0.05 V off. The measured values were interpolated or scaled from other doses, and the other elements and quantities are unchecked at this one. Measured with Dy alone, in other stacks: about −0.25 V from a 1 nm cap, of which an unknown share reached the interface (Van Elshocht et al., Journal of Vacuum Science and Technology B 27, 209, 2009). No measured shift was compared for Ra.", "limits": "There is no silicon channel, gate metal or fixed charge, and the layer was put at the interface by hand. The potentials have no explicit long-range electrostatics. PET-MAD's energies favour large dipoles more than r²SCAN's do, so it probably exaggerates differences between layers. The slab's free faces can set its gap. The melt's height is fixed by an assumed volume for each oxide, which the added thickness mostly repeats.", "note": "This is one small glass. Its step scatters from glass to glass by 0.6 to 1.2 V, depending on the layer, so only the mean of many is a prediction. A state's shares are as our DFT code divides it among the atoms, and another division would give other shares.", "caution": "Some of these results are doubtful; see the notes after them.", "zero_of_the_shifts": "The blank only adds HfO₂ to HfO₂, which should shift nothing, yet its vacuum step lies 0.21 ± 0.05 V from that of the stack with no layer, for an unknown cause. So the zero of these shifts is unsure by about that much, and those from the blank were mostly more negative than the measured ones.", "threshold_shift_of_all_cells_V": {"mean": -0.518, "standard_error": 0.079, "cells": 128, "mean_from_the_stack_with_no_layer": -0.305}, "r2SCAN": {"vacuum_step_hafnia_less_silica_eV": -1.074, "slab_gap_eV": 4.247, "highest_filled_state_shares": {"O": 0.95, "Si": 0.02, "Hf": 0.02, "Dy": 0.01, "Ra": 0.0}, "lowest_empty_state_shares": {"O": 0.47, "Si": 0.02, "Hf": 0.47, "Dy": 0.01, "Ra": 0.03}, "threshold_shift_V": -0.197, "largest_force_left_eV_per_angstrom": 0.08, "dopants": {"Dy": {"effective_coordination_number": 5.53, "oxygen_bond_angstrom": 2.244, "share_of_its_oxygens_on_Si": 0.42, "share_of_its_oxygens_on_Hf": 0.83}, "Ra": {"effective_coordination_number": 6.27, "oxygen_bond_angstrom": 2.795, "share_of_its_oxygens_on_Si": 0.25, "share_of_its_oxygens_on_Hf": 0.83}}, "Si_O_Si_bridges": 42, "oxygens_on_one_Si": 13, "O_O_bonds": 0}, "structure_from_the_learned_potentials": {"cell_angstrom": [10.5, 10.5, 28.0], "elements": "O O Si Si O O O O O Si O O O Si Si Si O O Si O Si O O Si O Si O Si O O O O O O O Si Si O Si O Si Si Si O O O Si Si O Si O O O O Si O O Si O O O O O O Si O O O O O Si O Hf O O O O Hf Hf Hf O O O O O Hf O Hf O Hf O O O O Hf Hf O O Hf O O O Hf Hf Hf O O O O Hf O O Hf O O Hf Hf O O O O O O O O Hf O Hf O O O O Hf O O O Hf Hf O Hf O O Hf O O O Dy O Ra Dy Ra O O", "tags": "010111000101001111101011001110110110000000100001010000011011101101010011221212221111212121112222121211121222112221121122122111121112122122211212111111111", "positions_angstrom": [[4.548, 9.423, 6.252], [9.808, 3.279, 9.396], [1.286, 8.733, 8.861], [0.338, 2.079, 9.915], [5.363, 4.15, 12.747], [3.635, 2.052, 10.856], [8.358, 1.677, 8.422], [8.595, 7.397, 7.716], [8.01, 4.345, 7.528], [4.33, 6.911, 10.164], [7.079, 8.586, 5.763], [0.031, 0.655, 10.861], [4.397, 6.359, 8.639], [4.321, 5.8, 7.143], [5.145, 9.1, 11.742], [3.628, 1.302, 12.27], [8.8, 8.453, 10.154], [7.496, 4.477, 11.339], [8.728, 5.493, 11.396], [0.946, 1.65, 8.404], [9.366, 7.285, 9.135], [2.76, 8.645, 8.174], [5.912, 1.312, 9.645], [5.87, 4.606, 11.317], [8.089, 6.135, 5.536], [7.242, 4.876, 6.183], [4.37, 8.329, 12.97], [4.639, 2.354, 9.638], [4.834, 0.166, 12.118], [6.336, 0.711, 5.28], [4.725, 8.518, 10.298], [0.833, 3.266, 13.836], [6.229, 2.314, 7.32], [9.144, 9.129, 15.992], [2.955, 6.759, 11.002], [0.662, 1.818, 6.794], [0.393, 9.435, 6.187], [3.767, 2.085, 8.254], [6.037, 2.273, 5.722], [2.039, 2.406, 6.218], [8.977, 3.139, 7.991], [6.831, 1.205, 8.32], [1.154, 10.085, 11.576], [0.237, 0.528, 5.888], [6.647, 10.227, 7.699], [4.456, 2.57, 5.581], [3.451, 2.866, 6.837], [8.24, 8.395, 11.687], [1.895, 8.942, 5.745], [0.073, 3.423, 12.422], [9.952, 2.892, 6.709], [6.951, 3.549, 5.211], [3.434, 4.455, 7.119], [9.718, 8.455, 5.593], [8.378, 7.651, 6.128], [5.27, 3.805, 9.99], [1.011, 2.938, 11.146], [3.227, 8.516, 6.6], [6.747, 8.991, 11.886], [9.197, 2.546, 12.452], [2.232, 0.502, 12.349], [3.613, 6.975, 6.272], [9.347, 3.694, 18.559], [5.533, 6.165, 10.973], [6.135, 9.835, 6.202], [9.015, 5.903, 9.858], [0.512, 7.299, 9.038], [1.117, 8.8, 12.647], [0.296, 9.447, 7.8], [5.799, 5.492, 6.577], [2.553, 3.657, 17.757], [1.694, 9.422, 10.228], [1.466, 0.155, 21.26], [5.301, 8.909, 20.78], [0.986, 8.869, 17.174], [0.097, 0.159, 22.732], [5.554, 5.114, 16.469], [9.303, 1.904, 22.36], [1.465, 7.155, 21.258], [9.303, 8.903, 22.362], [2.126, 0.294, 15.657], [4.279, 0.403, 18.014], [9.087, 9.39, 12.623], [0.453, 5.873, 16.886], [5.346, 7.158, 22.738], [10.265, 5.468, 18.692], [8.158, 0.154, 22.788], [8.864, 0.783, 13.199], [2.578, 1.905, 20.976], [2.086, 7.034, 17.055], [6.43, 3.736, 19.11], [6.651, 1.624, 16.964], [0.098, 7.158, 22.733], [8.157, 3.655, 22.787], [4.05, 8.903, 22.364], [6.714, 7.155, 21.265], [3.005, 5.556, 13.702], [0.05, 5.411, 20.775], [2.419, 10.374, 17.629], [7.826, 1.905, 20.976], [3.554, 8.502, 17.715], [6.491, 0.121, 19.242], [1.079, 2.08, 15.429], [1.465, 3.655, 21.259], [5.39, 9.013, 18.542], [8.157, 7.154, 22.789], [5.346, 0.157, 22.737], [7.826, 5.406, 20.975], [7.572, 0.651, 14.64], [8.148, 0.3, 16.613], [7.828, 8.904, 20.976], [5.346, 3.657, 22.739], [4.05, 5.404, 22.365], [1.382, 3.884, 18.984], [9.869, 1.747, 16.524], [4.051, 1.904, 22.365], [10.336, 1.991, 18.567], [4.024, 3.207, 18.337], [0.051, 8.909, 20.776], [5.3, 5.41, 20.781], [5.983, 7.059, 18.801], [0.097, 3.656, 22.731], [2.905, 3.656, 22.787], [0.019, 0.713, 14.165], [3.114, 5.392, 17.81], [5.634, 1.896, 18.605], [2.476, 3.58, 16.085], [6.715, 0.154, 21.265], [9.206, 0.168, 18.466], [2.162, 7.688, 15.099], [1.715, 1.954, 17.625], [2.906, 0.154, 22.787], [2.678, 7.248, 12.942], [0.05, 1.91, 20.774], [2.579, 8.905, 20.972], [1.188, 0.023, 19.188], [9.302, 5.405, 22.361], [6.714, 3.655, 21.265], [5.299, 1.91, 20.781], [5.15, 5.165, 18.375], [6.579, 9.252, 16.939], [2.904, 7.155, 22.786], [10.186, 8.843, 18.731], [2.578, 5.405, 20.974], [3.825, 2.034, 13.69], [8.334, 6.865, 12.233], [0.557, 9.205, 14.889], [9.069, 7.167, 18.574], [7.723, 6.89, 16.294], [4.231, 4.147, 14.545], [4.964, 10.432, 14.977], [1.178, 7.172, 19.111], [10.058, 4.948, 12.142]]}, "structure_after_r2SCAN": {"cell_angstrom": [10.5, 10.5, 28.0], "elements": "O O Si Si O O O O O Si O O O Si Si Si O O Si O Si O O Si O Si O Si O O O O O O O Si Si O Si O Si Si Si O O O Si Si O Si O O O O Si O O Si O O O O O O Si O O O O O Si O Hf O O O O Hf Hf Hf O O O O O Hf O Hf O Hf O O O O Hf Hf O O Hf O O O Hf Hf Hf O O O O Hf O O Hf O O Hf Hf O O O O O O O O Hf O Hf O O O O Hf O O O Hf Hf O Hf O O Hf O O O Dy O Ra Dy Ra O O", "tags": "010111000101001111101011001110110110000000100001010000011011101101010011221212221111212121112222121211121222112221121122122111121112122122211212111111111", "positions_angstrom": [[4.548, 9.423, 6.252], [9.792, 3.299, 9.382], [1.286, 8.733, 8.861], [0.295, 2.078, 9.879], [5.38, 4.027, 12.637], [3.614, 2.144, 10.805], [8.358, 1.677, 8.422], [8.595, 7.397, 7.716], [8.01, 4.345, 7.528], [4.298, 6.933, 10.136], [7.079, 8.586, 5.763], [-0.106, 0.653, 10.812], [4.397, 6.359, 8.639], [4.321, 5.8, 7.143], [5.134, 9.145, 11.657], [3.563, 1.338, 12.175], [8.815, 8.453, 10.162], [7.443, 4.446, 11.179], [8.647, 5.474, 11.289], [0.946, 1.65, 8.404], [9.371, 7.299, 9.123], [2.76, 8.645, 8.174], [5.923, 1.338, 9.652], [5.824, 4.586, 11.232], [8.089, 6.135, 5.536], [7.242, 4.876, 6.183], [4.379, 8.341, 12.874], [4.643, 2.38, 9.606], [4.755, 0.193, 11.998], [6.336, 0.711, 5.28], [4.762, 8.522, 10.224], [0.709, 3.326, 13.696], [6.229, 2.314, 7.32], [8.998, 9.054, 16.015], [2.874, 6.848, 10.872], [0.662, 1.818, 6.794], [0.393, 9.435, 6.187], [3.767, 2.085, 8.254], [6.037, 2.273, 5.722], [2.039, 2.406, 6.218], [8.977, 3.139, 7.991], [6.831, 1.205, 8.32], [1.097, 10.131, 11.492], [0.237, 0.528, 5.888], [6.647, 10.227, 7.699], [4.456, 2.57, 5.581], [3.451, 2.866, 6.837], [8.196, 8.354, 11.671], [1.895, 8.942, 5.745], [-0.025, 3.44, 12.29], [9.952, 2.892, 6.709], [6.951, 3.549, 5.211], [3.434, 4.455, 7.119], [9.718, 8.455, 5.593], [8.378, 7.651, 6.128], [5.25, 3.849, 9.866], [0.988, 2.926, 11.084], [3.227, 8.516, 6.6], [6.758, 9.11, 11.798], [9.097, 2.576, 12.272], [2.152, 0.577, 12.231], [3.613, 6.975, 6.272], [9.102, 3.625, 18.143], [5.444, 6.156, 11.0], [6.135, 9.835, 6.202], [8.981, 5.905, 9.781], [0.512, 7.299, 9.038], [1.067, 8.816, 12.46], [0.296, 9.447, 7.8], [5.799, 5.492, 6.577], [2.342, 3.608, 17.431], [1.695, 9.578, 10.124], [1.167, 0.09, 20.845], [5.002, 8.844, 20.366], [0.817, 8.781, 16.821], [-0.201, 0.094, 22.318], [5.416, 5.075, 16.172], [9.004, 1.84, 21.945], [1.166, 7.09, 20.844], [9.004, 8.838, 21.948], [1.93, 0.18, 15.332], [4.051, 0.328, 17.665], [9.061, 9.209, 12.718], [0.222, 5.797, 16.486], [5.047, 7.093, 22.324], [9.971, 5.418, 18.283], [7.859, 0.09, 22.374], [8.738, 0.749, 12.865], [2.279, 1.84, 20.562], [1.844, 6.938, 16.733], [6.196, 3.66, 18.729], [6.36, 1.585, 16.549], [-0.2, 7.093, 22.319], [7.859, 3.591, 22.372], [3.751, 8.839, 21.949], [6.416, 7.09, 20.85], [3.148, 5.607, 13.544], [-0.248, 5.346, 20.361], [2.196, 10.275, 17.292], [7.527, 1.84, 20.562], [3.358, 8.423, 17.31], [6.264, 0.061, 18.824], [0.944, 1.997, 15.147], [1.166, 3.59, 20.844], [5.17, 8.928, 18.153], [7.858, 7.089, 22.375], [5.047, 0.092, 22.323], [7.528, 5.341, 20.561], [7.53, 0.563, 14.35], [7.889, 0.253, 16.345], [7.53, 8.84, 20.562], [5.048, 3.592, 22.324], [3.751, 5.34, 21.95], [1.133, 3.826, 18.599], [9.691, 1.637, 16.17], [3.752, 1.839, 21.951], [10.114, 1.933, 18.187], [3.802, 3.156, 18.014], [-0.248, 8.844, 20.362], [5.001, 5.345, 20.367], [5.77, 6.998, 18.484], [-0.201, 3.592, 22.317], [2.606, 3.591, 22.372], [-0.109, 0.694, 13.818], [2.912, 5.336, 17.49], [5.384, 1.827, 18.221], [2.313, 3.54, 15.778], [6.416, 0.089, 20.851], [8.923, 0.186, 18.178], [1.881, 7.619, 14.776], [1.531, 1.889, 17.277], [2.607, 0.09, 22.373], [2.662, 7.272, 12.847], [-0.248, 1.845, 20.36], [2.28, 8.84, 20.558], [0.899, -0.036, 18.78], [9.003, 5.34, 21.946], [6.415, 3.591, 20.85], [5.0, 1.846, 20.366], [4.938, 5.118, 18.064], [6.36, 9.175, 16.562], [2.606, 7.09, 22.372], [9.856, 8.797, 18.221], [2.279, 5.34, 20.56], [3.712, 2.044, 13.599], [8.162, 6.806, 12.145], [0.28, 9.152, 14.609], [8.793, 7.076, 18.172], [7.491, 6.797, 15.784], [4.201, 4.084, 14.433], [4.757, 10.407, 14.813], [0.908, 7.088, 18.701], [9.986, 4.977, 12.037]]}, "notes_on_the_results": {"known_limit": "Where our DFT code holds a lanthanide's 4f shell in the core, it uses pslibrary's PAW files with an added f projector. That projector was set by agreement with VASP, so a repeat in VASP isn't wholly independent. "}, "run_times": ["melt and quench of 2 cells with the learned potential PET-MAD, 64 runs (153 atoms): 2,595 to 5,361 s each on 4 vCPUs (AMD EPYC, Intel Xeon).", "r²SCAN relaxation in our DFT code, 128 runs (153 atoms): 208 to 2,687 s each on 16 vCPUs (AMD EPYC, Intel Xeon).", "HSE06 single point in our DFT code, 4 runs (153 atoms): 413 to 945 s each on 16 vCPUs (AMD EPYC, Intel Xeon)."]}